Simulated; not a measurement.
{"formula": "Co", "space_group": "P6_3/mmc", "property": "relaxed structure and ground state", "method": {"name": "rev-vdW-DF2", "program": "VASP 6.6.1", "in_general": "The crystal is relaxed with density functional theory in VASP, a plane-wave PAW code, using rev-vdW-DF2, a nonlocal van der Waals functional, with spin. DFT starts from a learned potential's guess (PET-MAD or PET-OMat) where that lies near the starting structure, and from the starting structure too where the guess goes far. A few collinear magnetic orders are tried wherever a moment survives, and the relaxation keeps the starting symmetry unless such an order lowers it. All this is at 0 K, for perfectly ordered crystals, without zero-point energy, spin–orbit coupling or a Hubbard U. VASP gives the energies, forces and stresses, and our own optimiser moves the atoms and the cell, with the stress corrected for the finite cutoff.", "caveats": ["This functional's exchange is a GGA's, which makes a magnetic insulator's gap far too narrow, or closes it. In our test rev-vdW-DF2 gave NiCl₂ 1.0 eV, where HSE06 gave 4.2."]}, "notes": ["This functional's exchange is a GGA's, which makes a magnetic insulator's gap far too narrow, or closes it. In our test rev-vdW-DF2 gave NiCl₂ 1.0 eV, where HSE06 gave 4.2."], "structure": {"cell": {"a": 2.476, "c": 4}, "sites": [["Co", "2c", "1/3", "2/3", 0.25]], "relaxed_in": "rev-vdW-DF2", "starting_structure": "a measured one from the Crystallography Open Database", "before_relaxation": {"space_group": "P6_3/mmc", "cell": {"a": 2.507, "c": 4.07}, "sites": [["Co", "2c", "1/3", "2/3", 0.25]]}}, "values": {"volume_Å3_per_atom": 10.62, "density_g_per_cm3": 9.22, "formation_energy_eV_per_atom": 0.0, "band_gap_eV": 0.0, "magnetic_order": "ferromagnetic", "net_spin_moment_μB_per_formula_unit": 1.57, "largest_atomic_spin_moment_μB": 1.64}, "measured": ["Measured at an unlisted temperature: a = 2.507 Å and c = 4.070 Å (Taylor and Floyd, Acta Crystallographica, 1950; COD 9010967). The relaxed volume is 4.1% smaller."], "notes_on_the_results": {"notes": ["Relaxed Co: space group P6_3/mmc, 2 atoms in the primitive cell, 10.62 Å³ per atom, 9.22 g/cm³", "Neighbours: Co has 12 Co (6 at 2.46 and 6 at 2.48 Å) [anticuboctahedron].", "Formation energy: 0.000 eV per atom, from ferromagnetic hcp Co (space group P6_3/mmc).", "Magnetism: ferromagnetic, with a net moment of 1.57 μB per formula unit (μ₀M = 1.728 T). The moments within atomic spheres, whose radii are about 0.4 of each atom's shortest bond and so grow with it, are Co 1.64 μB.", "This is the lowest state found from nine collinear starts. On the structure relaxed from parallel spins, rougher runs with fewer k-points give the states these energies in meV per Co, by the share of Co–Co pairs that are opposed: parallel, 0; 1/4 at 2.47 Å and half at 3.49 Å, +119; half at 2.47 Å and 2/3 at 3.49 Å (1.2 μB on Co), +170; half at 2.47 Å and all at 3.49 Å (1.0 μB on Co), +190. With each relaxed and with the full k-points, the best other state lies 107 meV per Co higher. The list leaves out further states, from +203 up.", "Band gap (rev-vdW-DF2): none, so it is a metal. The density of states at the Fermi level, averaged over about 0.1 eV, is 0.85 per eV per atom. Its spin polarisation is 63%, in favour of the minority spin."]}, "run_times": {"this_calculation": ["VASP, rev-vdW-DF2 single point, 12 runs (light settings): from 15 s (2 atoms, 2,250 k-points) to 5.6 min (8 atoms, 640 k-points, spin-polarised) on 16 vCPUs, summing to 19 min.", "The learned potential PET-OMat, finite-difference Hessian to precondition DFT's relaxation, 4 runs: from 9 s (4 atoms) to 11 s (2 atoms) on 4 vCPUs (AMD EPYC), summing to 40 s.", "VASP, rev-vdW-DF2 relaxation, 4 runs (spin-polarised): from 98 s (2 atoms, 5,733 k-points, 3 steps) to 4.3 min (4 atoms, 3,087 k-points, 3 steps) on 16 vCPUs, summing to 12 min.", "VASP, rev-vdW-DF2 single point with band energies (2 atoms, 5,733 k-points, bands at 356 k-points, spin-polarised): 71 s on 16 vCPUs (AMD EPYC).", "Together these used 8.5 vCPU-hours."]}}